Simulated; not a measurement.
{"formula": "CdTe", "space_group": "F-43m", "property": "a dopant's or impurity's charge states, levels and formation energy", "of": {"defect": "Pb on Cd's site"}, "series": ["Guests on Cd's site in CdTe (F-43m)", "Pb on Cd's site in different crystals"], "results": {"r²SCAN+rVV10": {"method": {"name": "r²SCAN+rVV10 supercell at one k-point, searched from several starting structures in PBEsol, corrected for its size, and set against HSE06's band edges, with the energies of the states that are stable or nearly so from a larger supercell of 128 atoms at four k-points", "program": "VASP 6.6.1 for the supercells and the alignment of the band edges, and our DFT code for the host's permittivities, gap in HSE06 and competing phases, with our own scripts for the search, the relaxations and the size correction", "known_error": "As it's run here, against 16 measured levels of s and p elements on a site (12 in Si or Ge), this method was 0.09 eV off on average, or 7% of the gap (34% at worst), where guessing mid-gap is 31% off. That passed our mark. It gave no value for 2 more. The tests of the method as it's run here weren't blind: the calculation, and our rules for which values count, were refined after results on those cases had been seen, though nothing was fitted to them. Formation energies were checked only for 8 interstitial 3d metals in Si, and were 0.43 eV (16%) from measured ones on average, and mostly too low.", "formation_energies": "They are VASP's, all raised by 0.01 eV, which is our DFT code's difference from it on single points at a charge of 0, each with its own elements. That is because VASP's PAW files here are lighter."}, "values": {"host_band_gap_in_HSE06_eV": 1.57, "stable_charges": [2, 1, 0], "further_charges_may_be_stable": true, "transition_levels": [{"charges": "+2/+1", "above_valence_band_eV": 0.02, "below_conduction_band_eV": 1.55}, {"charges": "+1/0", "above_valence_band_eV": 0.53, "below_conduction_band_eV": 1.04}], "formation_energy_with_fermi_level_at_valence_band_top_eV": {"+2": 0.4, "+1": 0.42, "0": 0.96}, "formation_energy_with_fermi_level_in_mid_gap_eV": 0.96, "growth_for_these_energies": {"favours_the_defect": "most", "chemical_potentials_from_elements_at_0_K_eV": {"Pb": -0.97, "Cd": -1.03}, "in_equilibrium_with": ["solid PbTe from the Materials Project"]}, "unpaired_electrons": {"+2": 0, "+1": 1, "0": 0}, "capture_of_a_carrier": {"check_of_the_relaxation_energy": {"method": "r²SCAN+rVV10 in VASP, on its own structures, corrected for each cell's size", "in_the_first_supercell_at_one_k_point_eV": 0.2, "in_128_atoms_with_four_k_points_eV": 0.18}, "charge_before": 1, "captures": "electron", "zero_phonon_line_eV": 1.04, "relaxation_energy_eV": 0.2, "mean_phonon_energy_meV": 14, "huang_rhys_factor": 14.5, "classical_barrier_to_nonradiative_capture_eV": 0.85, "emission_peak_if_radiative_eV": 0.84, "emission_width_at_300_K_eV": 0.25}}, "bader_charges": {"method": "Bader's partition of r²SCAN+rVV10's density in our DFT code, on VASP's structures and spins, in units of e. They are usually much smaller than formal charges.", "by_the_cell's_charge": {"+2": {"guest": 0.69, "atom_that_it_replaces": 0.61, "nearest_neighbours": [{"element": "Te", "count": 4, "mean_charge": -0.45, "in_the_perfect_crystal": -0.61}]}, "+1": {"guest": 0.7, "atom_that_it_replaces": 0.61, "nearest_neighbours": [{"element": "Te", "count": 4, "mean_charge": -0.54, "in_the_perfect_crystal": -0.61}]}, "0": {"guest": 0.71, "atom_that_it_replaces": 0.61, "nearest_neighbours": [{"element": "Te", "count": 4, "mean_charge": -0.64, "in_the_perfect_crystal": -0.61}]}}}, "second_code": {"method": "Our DFT code repeated the stable states in r²SCAN+rVV10 as single points on VASP's structures and spins, with its own PAW files and its own energies of the elements. It then searched each for a lower electronic state, with the spin free and the atoms held. The structures, the band edges, any change in a larger supercell and any hydrogen-like estimate are taken from the first calculation, so those aren't checked.", "levels_above_valence_band": {"(+2/+1)": {"VASP_eV": 0.02, "dft_eV": 0.04, "difference_as_percent_of_the_gap": 1.0}, "(+1/0)": {"VASP_eV": 0.53, "dft_eV": 0.54, "difference_as_percent_of_the_gap": 0.3}}, "formation_energy_from_the_elements_in_mid_gap": {"VASP_eV": 1.01, "dft_eV": 1.02, "difference_as_percent": 0.6}, "search_by_charge": {"+2": "It found no state more than 0.05 eV lower.", "+1": "It found no state more than 0.05 eV lower.", "0": "It found no state more than 0.05 eV lower."}}, "g0w0": {"method": "Our DFT code ran G₀W₀ from r²SCAN, without spin–orbit coupling, on the host's own cell, with a k-mesh of 4×4×4, and on the defect's closed shells, with the supercell's 54 sites and one k-point. A closed shell's quasiparticle gives the level with the atoms held, and our own code corrects that for the cell's size, taking its charge as a point. VASP's energy of the relaxation that follows is added where an electron leaves, and subtracted where one arrives. A level that takes several electrons at once is the mean of its steps. These levels weren't converged in the cell's size or checked against measurements, and a d or f level can depend strongly on the functional from which G₀W₀ starts.", "host's_gap_eV": 1.75, "levels": {"(+2/+1)": {"r²SCAN+rVV10's_level_as_percent_of_HSE06's_gap": 1, "G₀W₀'s_level_above_its_valence_band_eV": 0.1, "as_percent_of_its_gap": 6, "steps": [{"from_charge": 2, "to_charge": 1, "G₀W₀'s_level_with_the_atoms_held_eV": 0.27, "r²SCAN+rVV10's_relaxation_energy_eV": 0.17, "change_in_a_larger_supercell_eV": 0.01}]}, "(+1/0)": {"r²SCAN+rVV10's_level_as_percent_of_HSE06's_gap": 34, "G₀W₀'s_level_above_its_valence_band_eV": 0.61, "as_percent_of_its_gap": 35, "steps": [{"from_charge": 0, "to_charge": 1, "G₀W₀'s_level_with_the_atoms_held_eV": 0.4, "r²SCAN+rVV10's_relaxation_energy_eV": 0.2, "change_in_a_larger_supercell_eV": 0.01}]}}}}, "HSE06": {"method": {"name": "HSE06 supercell at one k-point, with the atoms relaxed from where r²SCAN+rVV10 left them after a search in PBEsol, and corrected for its size, with r²SCAN+rVV10's changes of energy in a larger supercell of 128 atoms at four k-points", "program": "Our DFT code, after the semilocal runs in VASP 6.6.1, with our own scripts for the search, the relaxations and the size correction", "known_error": "As it's run here, against 18 measured levels of s and p elements on a site (13 in Si or Ge), this method was 0.08 eV off on average, or 9% of the gap (36% at worst), and mostly too high, where guessing mid-gap is 32% off. That passed our mark. The tests of the method as it's run here weren't blind: the calculation, and our rules for which values count, were refined after results on those cases had been seen, though nothing was fitted to them."}, "values": {"host_band_gap_eV": 1.57, "stable_charges": [2, 1, 0], "further_charges_may_be_stable": true, "transition_levels": [{"charges": "+2/+1", "above_valence_band_eV": 0.07, "below_conduction_band_eV": 1.51}, {"charges": "+1/0", "above_valence_band_eV": 0.51, "below_conduction_band_eV": 1.07}]}}, "DD-RSH-CAM": {"method": {"name": "DD-RSH-CAM supercell at one k-point, with the atoms relaxed from where r²SCAN+rVV10 left them after a search in PBEsol, and corrected for its size, with r²SCAN+rVV10's changes of energy in a larger supercell of 128 atoms at four k-points", "program": "Our DFT code, after the semilocal runs in VASP 6.6.1, with our own scripts for the search, the relaxations and the size correction", "known_error": "As it's run here, against 16 measured levels of s and p elements on a site (13 in Si or Ge), this method was 0.10 eV off on average, or 10% of the gap (42% at worst), and mostly too high, where guessing mid-gap is 31% off. That passed our mark. It gave no value for 2 more. The tests of the method as it's run here weren't blind: the calculation, and our rules for which values count, were refined after results on those cases had been seen, though nothing was fitted to them."}, "values": {"host_band_gap_eV": 1.96, "stable_charges": [2, 1, 0], "further_charges_may_be_stable": true, "transition_levels": [{"charges": "+2/+1", "above_valence_band_eV": 0.28, "below_conduction_band_eV": 1.69}, {"charges": "+1/0", "above_valence_band_eV": 0.72, "below_conduction_band_eV": 1.24}], "capture_of_a_carrier": {"check_of_the_relaxation_energy": {"method": "r²SCAN+rVV10 in VASP, on its own structures, corrected for each cell's size", "in_the_first_supercell_at_one_k_point_eV": 0.2, "in_128_atoms_with_four_k_points_eV": 0.18}, "charge_before": 1, "captures": "electron", "zero_phonon_line_eV": 1.24, "relaxation_energy_eV": 0.26, "mean_phonon_energy_meV": 15, "huang_rhys_factor": 16.7, "classical_barrier_to_nonradiative_capture_eV": 0.95, "emission_peak_if_radiative_eV": 0.99, "emission_width_at_300_K_eV": 0.27}}}}, "formation_energy_from_the_elements_in_mid_gap": {"about": "The guest comes from its element at 0 K, and any atom that it replaces returns to its own, so no compound limits their chemical potentials. The Fermi level is in the middle of HSE06's gap, and each method has its own lowest charge there. The elements have r²SCAN's structures and magnetic orders in each method, but for weak moments and moves worth under 0.05 eV, and any change that r²SCAN found in a larger supercell is added in each. Unless it's noted otherwise, the r²SCAN and rev-vdW-DF2 values are VASP's, shifted by our DFT code's difference from it on single points in r²SCAN. The HSE06 value comes from the same code and supercells as its levels, with no dispersion forces. The rev-vdW-DF2 value comes from single points in VASP on r²SCAN's structures and spins, at each charge within 0.5 eV of the lowest in r²SCAN. HSE06's and rev-vdW-DF2's formation energies haven't been checked against measurements.", "r²SCAN+rVV10": {"program": "VASP, shifted towards our DFT code", "charge": 0, "energy_eV": 1.02}, "HSE06": {"program": "our DFT code", "charge": 0, "energy_eV": 1.17, "by_charge_with_fermi_level_at_valence_band_top_eV": {"+2": 0.6, "+1": 0.66, "0": 1.17}}, "rev-vdW-DF2": {"program": "VASP, shifted towards our DFT code", "charge": 0, "energy_eV": 0.96}, "agreement": {"on_the_sign": "they agree", "spread_eV": 0.21, "spread_as_percent_of_the_mean_size": 20}}, "explaining_quantities": {"about": "These are for the first supercell, and the charges that came out stable, except those whose energy is only an estimate. Each functional relaxes from the last one's structure, and stops once it's predicted to gain under 8 meV more (16 in r²SCAN, after its first step), so distances may be a few hundredths of an Å off its own minimum, or still the last one's. One k-point can split bonds that should be equal, by as much as 6% for a soft centre in a narrow gap, and so a splitting of that size doesn't show a real distortion. A guest's move off its site may be false too. Orbitals are Kohn–Sham ones at the supercell's one k-point, which misses the band edges, and count from that functional's own valence-band top with no correction for the cell's charge, so they aren't transition levels. The nearest atoms needn't all be bonded.", "host_band_edges_on_r²SCAN+rVV10's_structure_with_the_mean_potentials_aligned": {"r²SCAN+rVV10": {"valence_band_top_eV": 0.0, "conduction_band_bottom_eV": 1.17}, "HSE06": {"valence_band_top_eV": -0.25, "conduction_band_bottom_eV": 1.32}}, "host_static_permittivity_in_r²SCAN_principal_values": [10.4, 10.4, 10.4], "r²SCAN+rVV10": {"moments_and_shares": "within VASP's atomic spheres", "nearest_atoms_of_the_replaced_atom_Å": {"Te": [2.81, 2.82, 2.83, 2.83]}, "by_charge": {"+2": {"no_atom_moved_in_this_functional": true, "nearest_atoms_Å": {"Te": [2.92, 2.92, 2.93, 2.93]}, "guest_off_its_site_Å": 0.04, "largest_move_of_a_host_atom_Å": 0.14, "the_cell's_moment_μB": 0, "highest_filled_orbital": {"eV": -0.13, "percent_on_the_guest": 0}, "lowest_empty_orbital": {"eV": 0.15, "percent_on_the_guest": 20}}, "+1": {"no_atom_moved_in_this_functional": true, "nearest_atoms_Å": {"Te": [3.0, 3.0, 3.0, 3.0]}, "guest_off_its_site_Å": 0.02, "largest_move_of_a_host_atom_Å": 0.2, "the_cell's_moment_μB": 1, "moment_on_the_guest_μB": 0.07, "highest_filled_orbital": {"eV": 0.08, "percent_on_the_guest": 17}, "lowest_empty_orbital": {"eV": 0.45, "percent_on_the_guest": 19}}, "0": {"no_atom_moved_in_this_functional": true, "nearest_atoms_Å": {"Te": [3.05, 3.05, 3.06, 3.06]}, "guest_off_its_site_Å": 0.24, "largest_move_of_a_host_atom_Å": 0.37, "the_cell's_moment_μB": 0, "highest_filled_orbital": {"eV": 0.36, "percent_on_the_guest": 18}, "lowest_empty_orbital": {"eV": 2.13, "percent_on_the_guest": 1}}}}, "HSE06": {"moments_and_shares": "Hirshfeld's and Voronoi's, in our DFT code", "nearest_atoms_of_the_replaced_atom_Å": {"Te": [2.81, 2.82, 2.83, 2.83]}, "by_charge": {"+2": {"nearest_atoms_Å": {"Te": [2.88, 2.88, 2.88, 2.88]}, "guest_off_its_site_Å": 0.05, "largest_move_of_a_host_atom_Å": 0.13, "the_cell's_moment_μB": 0, "highest_filled_orbital": {"eV": -0.17, "percent_on_the_guest": 0}, "lowest_empty_orbital": {"eV": 0.68, "percent_on_the_guest": 15}}, "+1": {"nearest_atoms_Å": {"Te": [2.96, 2.96, 2.97, 2.97]}, "guest_off_its_site_Å": 0.02, "largest_move_of_a_host_atom_Å": 0.16, "the_cell's_moment_μB": 1, "moment_on_the_guest_μB": 0.09, "highest_filled_orbital": {"eV": 0.23, "percent_on_the_guest": 13}, "lowest_empty_orbital": {"eV": 0.88, "percent_on_the_guest": 14}}, "0": {"no_atom_moved_in_this_functional": true, "nearest_atoms_Å": {"Te": [3.05, 3.05, 3.06, 3.06]}, "guest_off_its_site_Å": 0.24, "largest_move_of_a_host_atom_Å": 0.37, "the_cell's_moment_μB": 0, "highest_filled_orbital": {"eV": 0.42, "percent_on_the_guest": 12}, "lowest_empty_orbital": {"eV": 2.57, "percent_on_the_guest": 1}}}}, "DD-RSH-CAM": {"moments_and_shares": "Hirshfeld's and Voronoi's, in our DFT code", "nearest_atoms_of_the_replaced_atom_Å": {"Te": [2.81, 2.82, 2.83, 2.83]}, "by_charge": {"+2": {"nearest_atoms_Å": {"Te": [2.87, 2.88, 2.88, 2.88]}, "guest_off_its_site_Å": 0.05, "largest_move_of_a_host_atom_Å": 0.13, "the_cell's_moment_μB": 0, "highest_filled_orbital": {"eV": -0.18, "percent_on_the_guest": 0}, "lowest_empty_orbital": {"eV": 1.03, "percent_on_the_guest": 15}}, "+1": {"nearest_atoms_Å": {"Te": [2.97, 2.97, 2.98, 2.98]}, "guest_off_its_site_Å": 0.01, "largest_move_of_a_host_atom_Å": 0.17, "the_cell's_moment_μB": 1, "moment_on_the_guest_μB": 0.09, "highest_filled_orbital": {"eV": 0.29, "percent_on_the_guest": 13}, "lowest_empty_orbital": {"eV": 1.2, "percent_on_the_guest": 14}}, "0": {"no_atom_moved_in_this_functional": true, "nearest_atoms_Å": {"Te": [3.05, 3.05, 3.06, 3.06]}, "guest_off_its_site_Å": 0.24, "largest_move_of_a_host_atom_Å": 0.37, "the_cell's_moment_μB": 0, "highest_filled_orbital": {"eV": 0.5, "percent_on_the_guest": 13}, "lowest_empty_orbital": {"eV": 2.96, "percent_on_the_guest": 1}}}}}, "structure": {"host": {"relaxed_in": "r²SCAN+rVV10", "relaxed_by": "our DFT code", "cell": {"a": 6.517}, "sites": [["Cd", "4a", 0, 0, 0], ["Te", "4c", 0.25, 0.25, 0.25]], "starting_structure": "a measured one from the Crystallography Open Database"}, "defect_in_r²SCAN+rVV10": {"supercell_vectors_Å": [[9.775, 0.0, -9.775], [0.0, 9.775, -9.775], [9.775, 9.775, 0.0]], "the_16_nearest_atoms_from_the_guest_by_charge_Å": {"+2": [["Te", -1.67, -1.73, 1.66], ["Te", 1.66, -1.73, -1.67], ["Te", 1.7, 1.65, 1.71], ["Te", -1.71, 1.64, -1.72], ["Cd", 3.31, 3.28, -0.07], ["Cd", -3.32, 3.27, 0.05], ["Cd", 0.07, 3.27, -3.32], ["Cd", -0.09, 3.28, 3.32], ["Cd", -3.31, 0.02, 3.3], ["Cd", 3.3, 0.02, -3.31], ["Cd", 3.31, -0.12, 3.32], ["Cd", 3.29, -3.34, 0.08], ["Cd", -3.32, -0.14, -3.32], ["Cd", 0.07, -3.34, 3.3], ["Cd", -3.3, -3.34, -0.09], ["Cd", -0.08, -3.35, -3.3]], "+1": [["Te", 1.73, -1.74, -1.73], ["Te", -1.73, -1.74, 1.73], ["Te", 1.73, 1.73, 1.74], ["Te", -1.74, 1.72, -1.74], ["Cd", -3.3, -0.07, -3.3], ["Cd", 3.3, -0.06, 3.3], ["Cd", 3.29, -3.31, 0.05], ["Cd", -3.3, -3.31, -0.05], ["Cd", 0.04, -3.31, 3.29], ["Cd", -0.05, -3.31, -3.29], ["Cd", 3.31, 3.3, -0.05], ["Cd", 0.04, 3.29, -3.31], ["Cd", -0.06, 3.3, 3.31], ["Cd", 3.3, 0.03, -3.31], ["Cd", -3.32, 3.29, 0.04], ["Cd", -3.31, 0.03, 3.3]], "0": [["Te", 1.69, 1.9, 1.68], ["Te", -1.65, 1.98, -1.63], ["Te", -1.81, -1.53, 1.93], ["Te", 1.94, -1.53, -1.8], ["Cd", -3.25, -3.04, 0.08], ["Cd", 0.11, -3.07, -3.26], ["Cd", -3.19, 0.26, -3.22], ["Cd", 0.04, -3.06, 3.36], ["Cd", 3.38, -3.08, 0.02], ["Cd", 3.3, 0.22, 3.27], ["Cd", 3.41, 0.3, -3.3], ["Cd", -3.31, 0.31, 3.41], ["Cd", 0.09, 3.52, -3.22], ["Cd", -3.24, 3.52, 0.1], ["Cd", 0.01, 3.48, 3.29], ["Cd", 3.3, 3.49, 0.0]]}}}, "notes": {"on all the methods": ["Charges from +2 to 0 were calculated, in a supercell of 54 atoms whose images lie 13.8 Å apart. There, at one mean-value k-point, away from Γ, VASP relaxed 23 defect structures with PBEsol, and then, with r²SCAN+rVV10, the best at each charge that the defect held. A relaxation stops, often at its first step in the second functional, once it is predicted to gain under 4 meV more in the first or 8 meV in the second (16 after its first step), and that gain is counted. One that runs out of steps may have up to 50 meV left. The size correction (after Kumagai and Oba) uses a static permittivity of 10.4. Of the structures in PBEsol, 12 began from random distortions, at charges of +2, +1 and 0. Where PBEsol left other forms near the best there, the lowest few were relaxed in r²SCAN+rVV10 too. That stage found no clearly lower state that is counted.", "Spin–orbit coupling is left out, and could move a level in the 6p shell of Pb by half an eV or more, though hardly one in its 6s shell. No run was made at a negative charge, since the search stops where PBEsol shows no level of the defect's own for more electrons, so such a state isn't ruled out. That near the valence-band top, and at so high a charge, (+2/+1) may not lie in the gap at all, given the error of the correction for the cell's size.", "Only the nearest neighbours are listed, so longer bonds may be left out.", "Every value leaves out spin–orbit coupling, which in r²SCAN+rVV10 narrows the host's gap by 0.26 eV (22%).", "The host was relaxed with its symmetry kept. On a coarser k-mesh that both codes took, VASP's gap with the supercell's PAW files differs from our DFT code's in HSE06 by −0.092 eV (−5.8%), and in DD-RSH-CAM by −0.060 eV (−3.1%). The conduction-band bottom is set by our DFT code's gap, so depths below it from VASP's cells would change by as much against VASP's own.", "DD-RSH-CAM's share of exact exchange comes from the electronic permittivity in r²SCAN, and wasn't made self-consistent. Fitted to the screening in the random-phase approximation on r²SCAN's bands, its inverse range is 1.14 Å⁻¹.", "The search can still miss a lower structure. In 91 settled defects of a random sample, twelve further random starting structures at each charge that they held lowered the least energy at some Fermi level by over 0.1 eV in 11, in r²SCAN's first supercell. The median of those falls was 0.4 eV (17% of the gap), and the largest 1.9 eV. Counting unstable charges too, 27 of 424 states fell by over 0.1 eV. This record's values include no such further random structures.", "To scale any error here, 0.1 eV is 6.3% of this crystal's gap in HSE06. The tests and other runs of ours that the methods' notes cite mostly used earlier builds of the programs."], "on r²SCAN+rVV10": ["Aligned by the mean electrostatic potential, HSE06's valence-band top lies 0.25 eV below r²SCAN+rVV10's, and its conduction-band bottom 0.15 eV above r²SCAN+rVV10's, whose gap is 1.17 eV with the supercell's settings. Unless it is said below, a deep level stays put while those edges move, so its depth changes by that edge's shift.", "With r²SCAN+rVV10, VASP also relaxed the states that are stable or nearly so in a larger supercell, of 128 atoms whose images lie 18.4 Å apart, and corrected them likewise. That changed their energies by −0.01 eV at +2, 0.00 eV at +1 and 0.00 eV at 0. In that cell they and the perfect crystal were last relaxed with four k-points in place of one, which by itself changed their energies by up to 0.01 eV. The results include those changes, while the structures and the relaxation that follows a capture are the first cell's. Any other charge takes the change of the nearest one that was repeated. Counting from the valence-band top, the first cell alone gave (+2/+1) at 0.01 eV; (+1/0) at 0.53 eV.", "At a charge of +2, it has 4 Te at 2.92 Å, where Cd had 4 Te at 2.82 Å. At a charge of +1, with one unpaired electron and 85% of the atoms' spin on four Te and one Pb, it has 4 Te at 3.00 Å, where Cd had 4 Te at 2.82 Å. At a charge of 0, it has 4 Te at 3.05 Å, where Cd had 4 Te at 2.82 Å.", "At a charge of +1 the defect can capture an electron from the conduction-band bottom, which frees 1.04 eV. The atoms then move, by 6.9 amu^½ Å in mass-weighted distance, and give 0.20 eV to phonons, so the emission peaks at 0.84 eV. Of that relaxation, 0.06 eV is the correction for the cell's size, mostly for the ions' polarisation beyond it. The motion and its forces are only those within the cell. By the forces that set off that motion, the phonons' mean energy is 14 meV, and so the Huang–Rhys factor is 14. That makes the band 0.13 eV wide at half its height in the cold, and 0.25 eV at 300 K. The two states' parabolas cross 0.85 eV up, which is the classical barrier to capture without light. Any error in HSE06's gap passes into these energies. Stiff modes rule the phonons' mean energy, so the Huang–Rhys factor is a lower bound. In our tests of an earlier version of this method in GaN, emission peaks were 0.15 to 0.9 eV too low, or 4 to 26% of its gap.", "The level (+2/+1) lies inside r²SCAN's own valence band, and would leave the gap if it moved with that edge to HSE06's.", "The chemical potentials rest on energies at 0 K in r²SCAN+rVV10, by our DFT code, of the elements, the host and any competing phases, each relaxed within its symmetry and searched for lower magnetic states in small cells. Those phases were picked from lists of known and predicted crystals by earlier calculations and learned potentials' estimates, so one may have been missed. Unmeasured cells that seem to be only the host with a little of the guest weren't counted.", "The formation energy depends only on the difference between the two chemical potentials, and other pairs may give the same."], "on HSE06": ["Our DFT code then relaxed the perfect cell and three of the defect's structures in HSE06, on the same lattice but without dispersion forces. The perfect cell's atoms hardly moved. The valence-band top is the perfect cell's highest level, moved by HSE06's step from its k-point to the true top, and the gap of 1.6 eV is HSE06's by our DFT code.", "At each structure's end our DFT code searched for a lower electronic state, with the net spin free. The atoms were held in that search, so it can miss a state that is lower only once they have moved. For the states that count it found none more than 0.03 eV lower.", "With r²SCAN+rVV10, VASP also relaxed the states that are stable or nearly so in a larger supercell, of 128 atoms whose images lie 18.4 Å apart, and corrected them likewise. That changed their energies by −0.01 eV at +2, 0.00 eV at +1 and 0.00 eV at 0. In that cell they and the perfect crystal were last relaxed with four k-points in place of one, which by itself changed their energies by up to 0.01 eV. HSE06 wasn't run in that cell, and its energies at those charges are given the same changes. Any other charge takes the change of the nearest one that was repeated.", "No negative state was found to be stable in the gap.", "Counting from the valence-band top, the study from r²SCAN+rVV10's energies, in the same gap, has (+2/+1) at 0.02 eV; (+1/0) at 0.53 eV.", "At a charge of +2, it has 4 Te at 2.88 Å, where Cd had 4 Te at 2.82 Å. At a charge of +1, with one unpaired electron and 79% of the atoms' spin on four Te and one Pb, it has 4 Te at 2.96 Å, where Cd had 4 Te at 2.82 Å. At a charge of 0, it has 4 Te at 3.05 Å, where Cd had 4 Te at 2.82 Å.", "The defect's own relaxation in HSE06 gained 0.03 eV at +2, 0.01 eV at +1 and 0.00 eV at 0.", "The atoms then move, by 5.6 amu^½ Å in mass-weighted distance, and give 0.27 eV to phonons, so the emission peaks at 0.79 eV. Of that relaxation, 0.06 eV is the correction for the cell's size, mostly for the ions' polarisation beyond it. The motion and its forces are only those within the cell. By the forces that set off that motion, the phonons' mean energy is 16 meV, and so the Huang–Rhys factor is 17. That makes the band 0.15 eV wide at half its height in the cold, and 0.28 eV at 300 K. The two states' parabolas cross 0.58 eV up, which is the classical barrier to capture without light. Any error in HSE06's gap passes into these energies. Stiff modes rule the phonons' mean energy, so the Huang–Rhys factor is a lower bound. This hybrid's light, as it's calculated here, wasn't checked against measurement."], "on DD-RSH-CAM": ["Our DFT code then relaxed the perfect cell and three of the defect's structures in DD-RSH-CAM, on the same lattice but without dispersion forces. The perfect cell's atoms hardly moved. The valence-band top is the perfect cell's highest level, moved by DD-RSH-CAM's step from its k-point to the true top, and the gap of 2.0 eV is DD-RSH-CAM's by our DFT code. DD-RSH-CAM's share of exact exchange falls from 100% at short range to 13% at long range, which is the inverse of the crystal's electronic permittivity, and is half way between at 0.4 Å.", "At each structure's end our DFT code searched for a lower electronic state, with the net spin free. The atoms were held in that search, so it can miss a state that is lower only once they have moved. For the states that count it found none more than 0.03 eV lower.", "With r²SCAN+rVV10, VASP also relaxed the states that are stable or nearly so in a larger supercell, of 128 atoms whose images lie 18.4 Å apart, and corrected them likewise. That changed their energies by −0.01 eV at +2, 0.00 eV at +1 and 0.00 eV at 0. In that cell they and the perfect crystal were last relaxed with four k-points in place of one, which by itself changed their energies by up to 0.01 eV. DD-RSH-CAM wasn't run in that cell, and its energies at those charges are given the same changes. Any other charge takes the change of the nearest one that was repeated.", "As the Fermi level rises through the gap, the defect's charge goes from +2 to +1, then 0. (+2/+1) lies 0.28 eV above the valence-band top and 1.69 eV below the conduction-band bottom. (+1/0) lies 0.72 eV above the valence-band top and 1.24 eV below the conduction-band bottom. No negative state was found to be stable in the gap.", "Counting from the valence-band top, the study from r²SCAN+rVV10's energies, in HSE06's gap of 1.6 eV, has (+2/+1) at 0.02 eV; (+1/0) at 0.53 eV. That puts (+2/+1) 1.55 eV and (+1/0) 1.04 eV below HSE06's conduction-band bottom.", "At a charge of +2, it has 4 Te at 2.88 Å, where Cd had 4 Te at 2.82 Å. At a charge of +1, with one unpaired electron and 81% of the atoms' spin on four Te and one Pb, it has 4 Te at 2.98 Å, where Cd had 4 Te at 2.82 Å. At a charge of 0, it has 4 Te at 3.05 Å, where Cd had 4 Te at 2.82 Å.", "The defect's own relaxation in DD-RSH-CAM gained 0.04 eV at +2, 0.01 eV at +1 and 0.00 eV at 0.", "At a charge of +1 the defect can capture an electron from the conduction-band bottom, which frees 1.24 eV. The atoms then move, by 6.8 amu^½ Å in mass-weighted distance, and give 0.26 eV to phonons, so the emission peaks at 0.99 eV. Of that relaxation, 0.06 eV is the correction for the cell's size, mostly for the ions' polarisation beyond it. The motion and its forces are only those within the cell. By the forces that set off that motion, the phonons' mean energy is 15 meV, and so the Huang–Rhys factor is 17. That makes the band 0.15 eV wide at half its height in the cold, and 0.27 eV at 300 K. The two states' parabolas cross 0.95 eV up, which is the classical barrier to capture without light. Any error in DD-RSH-CAM's gap passes into these energies. Stiff modes rule the phonons' mean energy, so the Huang–Rhys factor is a lower bound. This hybrid's light, as it's calculated here, wasn't checked against measurement."]}, "run_times": ["HSE06 single point, with a search for lower states, in our DFT code, 2 runs (54 atoms): 134 to 442 s each on 8 vCPUs (AMD EPYC).", "HSE06 relaxation, with a search for lower states, in our DFT code, 5 runs (54 atoms): 151 to 604 s each on 8 vCPUs (AMD EPYC, Intel Xeon).", "HSE06 band edges of the host in our DFT code (2 atoms): 4 s on 16 vCPUs (AMD EPYC).", "DD-RSH-CAM single point, with a search for lower states, in our DFT code, 2 runs (54 atoms): 308 to 529 s each on 8 vCPUs (AMD EPYC).", "DD-RSH-CAM relaxation, with a search for lower states, in our DFT code, 5 runs (54 atoms): 184 to 1,783 s each on 8 vCPUs (AMD EPYC, Intel Xeon).", "DD-RSH-CAM band edges of the host in our DFT code (2 atoms): 7 s on 16 vCPUs (AMD EPYC).", "HSE06 single point of a reference in our DFT code, 2 runs (1 to 2 atoms): 15 to 17 s each on 8 vCPUs (AMD EPYC).", "r²SCAN+rVV10 single point, with a search for lower states, in our DFT code, 4 runs (54 atoms): 55 to 136 s each on 8 vCPUs (AMD EPYC).", "r²SCAN+rVV10 single point of a reference in our DFT code, 2 runs (1 to 2 atoms): 3 to 4 s each on 8 vCPUs (AMD EPYC).", "G₀W₀ of the host in our DFT code (2 atoms): 11 s on 16 vCPUs (AMD EPYC).", "G₀W₀ of a doped supercell in our DFT code, 2 runs (54 atoms): 136 to 147 s each on 16 vCPUs (AMD EPYC)."]}